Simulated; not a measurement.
{"formula": "MgCoCr4O8", "space_group": "I-4m2", "property": "Bader charges", "method": {"name": "r²SCAN+U (U = 2.3 eV on Co and 1 eV on Cr), with Bader's analysis of the density", "program": "our DFT code", "known_error": "In our tests on over 100 crystals, our DFT code's and VASP's mean charges of an element differed by 0.01 e in the median, and by about 0.3 e at most, in perchlorates, where our DFT code's match a calculation with all the electrons."}, "notes": ["Sites are numbered by element in the order of the structure's list, and are given only where an element's atoms differ by 0.05 e or more.", "A Bader charge is not an oxidation state: in a salt it's usually smaller, and in an alloy it also counts how the atoms share the space.", "Our own script averages the atoms' charges, and gives any maximum of the density on a bond between two like atoms of a non-metal or metalloid to those atoms.", "The remaining notes are on the crystal's structure and ground state.", "In our tests on oxides, the gap in r²SCAN with a U missed measured ones by 0.5 eV on average, and was about as often too wide as too narrow.", "r²SCAN+U can choose the wrong magnetic order, or give one to a crystal that really has none."], "caution": "The crystal's structure or ground state is in some doubt; see the notes after the results.", "values": {"mean_charges_e": {"Mg": 1.75, "Co": 1.37, "Cr": 1.85, "O": -1.32}, "charges_of_unlike_sites_e": {"O1": -1.28, "O2": -1.36}, "mean_basin_volumes_Å3": {"Mg": 5.2, "Co": 11.2, "Cr": 7.6, "O": 12.3}}, "structure": {"cell": {"a": 5.915, "c": 8.311}, "sites": [["Mg", "2a", 0, 0, 0], ["Co", "2c", 0, 0.5, 0.25], ["Cr", "8i", 0.2504, 0, 0.3743], ["O", "8i", 0.2263, 0, 0.6139], ["O", "8i", 0.2734, 0, 0.1347]], "relaxed_in": "r²SCAN+U (U = 2.3 eV on Co and 1 eV on Cr)", "starting_structure": "a calculated one from the Open Quantum Materials Database"}, "ground_state": {"method": "r²SCAN+U", "program": "our DFT code", "energy_above_hull_meV_per_atom": 1, "magnetic_order": "antiferromagnetic"}, "notes_on_the_results": {"notes": ["The remaining notes are on the crystal's structure and ground state.", "The crystal's structure is within 0.1 Å of space group F-43m.", "In rougher runs, whose k-points may differ, another magnetic order has nearly the lowest one's energy, and a gap in r²SCAN+U that is about 0.3 eV narrower.", "In its magnetic order, a distortion strains the crystal by up to 0.4% and shifts atoms by up to 0.01 Å, which is averaged out in the structure that is given."]}, "run_times": {"this_property": ["Our DFT code, r²SCAN+U single point with Bader charges (28 atoms, 256 k-points, spin-polarised): 2.6 min on 16 vCPUs (AMD EPYC)."]}}